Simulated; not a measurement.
{"formula": "CuAuGa2Se4", "space_group": "I-4", "property": "second-order optical susceptibility", "method": {"name": "r²SCAN perturbation theory to third order, for the electrons at low frequency with the ions held", "program": "The DFT code, with our own scripts for the figures over directions", "known_error": "The error of these figures isn't known, since our tests against measurement counted no such run."}, "notes": ["The response has local fields but no excitons, and keeps r²SCAN's own gap, which is about 0.2 eV on its k-mesh, though a mesh can miss the band edges.", "Copper's filled 3d levels lie too high in r²SCAN, which often makes the gap far too narrow, so the electrons' response may be several times too large.", "The values leave out spin–orbit coupling.", "The remaining notes are on the crystal's structure and ground state.", "The ground state's two gaps alone don't show whether spin–orbit coupling has inverted the bands.", "r²SCAN puts Cu's and Ag's filled d levels too high, so such a compound's gap is typically 0.6 to 1.1 eV too narrow, and can close."], "caution": "Some of these results are doubtful; see the notes after them.", "values": {"powder_d_pm_per_V": null, "largest_d_with_pump_and_harmonic_polarised_alike_pm_per_V": null}, "structure": {"cell": {"a": 5.749, "c": 11.203}, "sites": [["Cu", "2a", 0, 0, 0], ["Au", "2c", 0, 0.5, 0.25], ["Ga", "2b", 0, 0, 0.5], ["Ga", "2d", 0, 0.5, 0.75], ["Se", "8g", 0.2363, 0.2606, 0.8811]], "relaxed_in": "r²SCAN", "starting_structure": "a calculated one from the Open Quantum Materials Database"}, "ground_state": {"method": "r²SCAN", "program": "dft", "energy_above_hull_meV_per_atom": 50, "magnetic_order": "none"}, "notes_on_the_results": {"notes": ["This run failed a check, so its figures are only in these notes, as calculated, and aren't given as values. In r²SCAN the gap is only 0.16 eV, under our limit of 0.3 eV, below which a response of third order may be far off. In r²SCAN the least direct gap is only 0.16 eV, under our limit of 0.7 eV, below which a response of third order depends strongly on the gap, and may not be converged.", "d = χ⁽²⁾/2 in pm/V, with x, y and z along a, b and c: d₁₄ = +25.2, d₃₁ = −20.3, and symmetry gives the rest.", "Kurtz and Perry's root mean square over orientations, as for a powder, is 27.4 pm/V. With the pump and its harmonic polarised alike, d reaches 37.4 pm/V, at θ = 55° from z and φ = −26° from x.", "The electrons' refractive index at low frequency is 3.408 for light polarised across c and 3.501 along it. Miller's ratio, the powder's d over the cube of the mean susceptibility of 10.8, is 0.022 pm/V. The run bounds its own numerical error at 0.51 pm/V in an entry of d."]}, "run_times": {"this_property": ["r²SCAN DFPT Raman tensors and χ⁽²⁾ with their ground state (8 atoms, 4×4×4 k-mesh, 8×8×8 k-mesh for the density and further k-points of its own for the field's response): 28 min on 16 vCPUs (Intel Xeon)."]}}